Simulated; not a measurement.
{"material": "amorphous Si₀.₆B₀.₄O₁.₈ on monolayer WS₂", "family": "amorphous insulators on monolayer channels", "design": {"channel": "WS2", "host": "Si", "guest": "B", "share": 0.4, "nitrogen": 0}, "what": "one periodic stack of amorphous Si₀.₆B₀.₄O₁.₈ and monolayer WS₂, with two interfaces", "formula": "W12B20H8O94S24Si30", "method": "A stack is periodic, with one perfect trigonal prismatic sheet of 12 formula units between the two faces of a film of the insulator. The film was melted and quenched alone by the learned potential PET-MAD, with every mass set to 25 u, and four hydrogens on each face, which extra anions balance (two H₂O in an oxide). Restraints kept it within 21 Å, the anions apart, and each hydrogen on an anion near its face. That potential, with D3's dispersion, laid the sheet on the film and set the stack's height. Then r²SCAN+rVV10 relaxed its atoms for up to about eight steps at Γ, and r²SCAN at one other k-point lined up the sheet and the film's middle by the potentials at their atoms. The insulator's edges are medians over 6 cells of the glass alone, which PET-MAD quenched and r²SCAN relaxed. They are from PBE0 with 1/ε∞ of exact exchange, in one snapshot of PET-MAD's zero-point and 300 K vibrations. The sheet is cut from the 2H crystal, as r²SCAN+rVV10 relaxes that. Its edges are the free sheet's in HSE06, each moved as spin–orbit coupling moves r²SCAN's. The code is our DFT code, but for the crystal, the spin–orbit shifts and the glass's ε∞, which are VASP's.", "check_against_measurements": {"summary": "This method failed its check, against 20 barriers for holes by photoemission on MoS₂ and WS₂ of one or more layers. A change of insulator was 1.31 eV off (root mean square), where 0.5 was allowed and predicting no change gives 1.28. The values were 1.0 eV off, and the worst, one each of TiO₂ and ZnO, 2.5 eV. Three changes of channel on silica were 0.95 eV off, against 0.57. Six conduction edges by internal photoemission were from 0.4 eV too low to 1.4 eV too high. These figures are from before hydrogen was tethered to the anions in the melt. The channel's gap, which the barrier for electrons subtracts, is unchecked, as are the density, the permittivity and the bonds.", "properties": {}}, "caveats": ["The barriers rest on the dipoles of the film's faces, which the potential and the assumed amount of hydrogen set, and the standard errors leave that out. The potential feels no long-range field, and nothing keeps a film unpolarised. So a stack's barriers are for the film's middle, between faces whose own can differ by 2 eV. An insulator that is grown on a sheet may meet it quite differently, and its screening of the sheet's gap isn't included.", "A stack has a gap if r²SCAN gives it over 0.3 eV at its one k-point. The others are averaged in, and the mean is unsound if they are the majority.", "By our own rule, a cell is partly crystallised if its cations' strongest Bragg peak is over half a perfect crystal's. Glassy ones have 0.15 to 0.4 of it, and some lie between.", "The hybrid's gaps of these glasses can miss those of real films by about 2 eV either way. Silica's is 9.9 eV against a measured 8.9 (Afanas'ev and Stesmans, 2000).", "The quick quench leaves defects in some films, such as molecules of water, or silicon with under four anions."], "against_photoemission": "This very pair wasn't compared. In the check's SiO₂ on monolayer WS₂, the barrier for holes is 0.97 eV above one group's measured value. In the check's SiO₂ on multilayer WS₂, the insulator's conduction edge over the channel's valence edge is 0.59 eV above one group's measured value, and the barrier for holes is 0.85 eV above one group's measured value. This design may miss by another amount.", "this_stack": {"electron_barrier_ev": 3.018, "hole_barrier_ev": 5.286, "r2scan_gap_at_one_k_point_ev": 2.497}, "mean_of_all_stacks": {"electron_barrier_ev": 3.089, "hole_barrier_ev": 5.216, "percent_with_a_gap": 93.75}, "partly_crystallised": false, "strongest_bragg_peak_of_the_cations": 0.175, "closest_pair_across_without_hydrogen": {"atoms": "S–O", "angstrom": 3.07}, "hydrogens_on_no_anion": 0, "oxygens_with_two_or_more_hydrogens": 1, "silicons_with_under_four_anions": 0, "quench_ps": 13.8, "structure_from_learned_potential": {"lattice_angstrom": [[10.97, 0.0, 0.0], [-5.485, 9.5, 0.0], [0.0, 0.0, 27.946]], "sites_fractional": [["W", 0.1819, 0.6689, 0.0653], ["S", 0.8484, 0.3357, 0.0098], ["S", 0.849, 0.3355, 0.1219], ["W", 0.3484, 0.0024, 0.0659], ["S", 0.0145, 0.6685, 0.0101], ["S", 0.0153, 0.669, 0.1213], ["W", 0.1816, 0.1694, 0.066], ["S", 0.8499, 0.8366, 0.0093], ["S", 0.8479, 0.8358, 0.1213], ["W", 0.3488, 0.5024, 0.0649], ["S", 0.0158, 0.1689, 0.0098], ["S", 0.0145, 0.1689, 0.1214], ["W", 0.5154, 0.8362, 0.0653], ["S", 0.181, 0.5018, 0.0093], ["S", 0.1825, 0.5024, 0.1208], ["W", 0.5152, 0.3358, 0.0657], ["S", 0.1822, 0.0036, 0.0108], ["S", 0.1815, 0.0025, 0.1219], ["W", 0.6825, 0.6692, 0.065], ["S", 0.3478, 0.3347, 0.0097], ["S", 0.3485, 0.3372, 0.1215], ["W", 0.8481, 0.0023, 0.0654], ["S", 0.5155, 0.6701, 0.0092], ["S", 0.5157, 0.669, 0.1204], ["W", 0.6821, 0.1695, 0.0658], ["S", 0.3482, 0.8363, 0.0096], ["S", 0.3486, 0.8353, 0.1212], ["W", 0.8477, 0.5011, 0.0659], ["S", 0.5146, 0.1686, 0.0099], ["S", 0.5149, 0.1691, 0.1217], ["W", 0.0149, 0.8359, 0.0657], ["S", 0.6821, 0.5018, 0.0096], ["S", 0.6814, 0.503, 0.1216], ["W", 0.0143, 0.335, 0.0655], ["S", 0.6817, 0.0031, 0.0095], ["S", 0.6813, 0.002, 0.1214], ["O", 0.3388, 0.9719, 0.3253], ["O", 0.971, 0.6314, 0.3165], ["B", 0.4025, 0.3104, 0.3898], ["O", 0.0594, 0.201, 0.8359], ["Si", 0.6857, 0.013, 0.8044], ["O", 0.57, 0.8086, 0.6518], ["O", 0.5973, 0.4462, 0.57], ["O", 0.253, 0.0845, 0.2731], ["O", 0.6023, 0.0584, 0.3035], ["O", 0.0028, 0.3269, 0.3034], ["O", 0.3821, 0.638, 0.8072], ["B", 0.6151, 0.6844, 0.4768], ["O", 0.4397, 0.4055, 0.7402], ["O", 0.6852, 0.5032, 0.2689], ["O", 0.1327, 0.8402, 0.2778], ["Si", 0.5024, 0.4757, 0.6887], ["Si", 0.9502, 0.9912, 0.5737], ["O", 0.1216, 0.7538, 0.3932], ["Si", 0.699, 0.9582, 0.6347], ["O", 0.7358, 0.334, 0.4295], ["Si", 0.951, 0.257, 0.8519], ["O", 0.8295, 0.5242, 0.6877], ["O", 0.45, 0.8563, 0.4595], ["O", 0.0062, 0.6785, 0.4778], ["B", 0.2048, 0.2851, 0.8409], ["O", 0.324, 0.282, 0.5806], ["O", 0.7912, 0.1489, 0.8363], ["B", 0.0574, 0.3621, 0.7334], ["O", 0.8861, 0.7619, 0.2741], ["B", 0.5673, 0.3756, 0.2651], ["B", 0.6152, 0.3394, 0.4367], ["O", 0.1619, 0.6495, 0.7793], ["O", 0.8526, 0.1972, 0.3874], ["O", 0.4949, 0.178, 0.5956], ["O", 0.8101, 0.2518, 0.2504], ["B", 0.2438, 0.967, 0.2928], ["Si", 0.1871, 0.7988, 0.871], ["Si", 0.687, 0.2224, 0.2882], ["O", 0.4102, 0.537, 0.6644], ["Si", 0.0721, 0.6202, 0.3574], ["O", 0.5063, 0.088, 0.6856], ["O", 0.9514, 0.274, 0.9095], ["O", 0.2175, 0.1485, 0.7275], ["O", 0.3498, 0.3783, 0.4164], ["O", 0.1881, 0.446, 0.4425], ["Si", 0.0279, 0.7785, 0.4331], ["O", 0.8303, 0.5043, 0.5265], ["O", 0.7977, 0.9364, 0.597], ["Si", 0.1924, 0.2587, 0.5489], ["B", 0.2539, 0.7777, 0.6241], ["O", 0.196, 0.4443, 0.7469], ["O", 0.3335, 0.2346, 0.3503], ["Si", 0.414, 0.6857, 0.6652], ["Si", 0.1752, 0.4966, 0.4959], ["O", 0.2452, 0.3814, 0.8768], ["O", 0.9338, 0.9496, 0.5172], ["O", 0.0051, 0.4062, 0.825], ["Si", 0.443, 0.7466, 0.8516], ["O", 0.6891, 0.6677, 0.3415], ["B", 0.9948, 0.7451, 0.2899], ["O", 0.5182, 0.7039, 0.5008], ["Si", 0.7178, 0.6587, 0.2853], ["Si", 0.0509, 0.0386, 0.4765], ["O", 0.0405, 0.9264, 0.5968], ["B", 0.9496, 0.298, 0.2573], ["O", 0.5753, 0.2559, 0.2618], ["O", 0.6958, 0.999, 0.4481], ["O", 0.2036, 0.4061, 0.5352], ["O", 0.6926, 0.6381, 0.5008], ["O", 0.9953, 0.2209, 0.7377], ["Si", 0.4968, 0.0584, 0.6284], ["O", 0.4476, 0.1787, 0.7664], ["O", 0.2961, 0.2646, 0.8142], ["O", 0.8851, 0.5271, 0.7805], ["O", 0.8035, 0.9278, 0.377], ["O", 0.6312, 0.0457, 0.6113], ["O", 0.6196, 0.7007, 0.2547], ["Si", 0.0216, 0.5565, 0.8115], ["O", 0.1024, 0.9418, 0.4494], ["B", 0.1158, 0.0246, 0.7092], ["O", 0.3513, 0.9154, 0.6174], ["O", 0.5781, 0.0375, 0.772], ["O", 0.5321, 0.0139, 0.3948], ["B", 0.5606, 0.9557, 0.4342], ["O", 0.1764, 0.2713, 0.2875], ["Si", 0.3034, 0.239, 0.2946], ["Si", 0.8328, 0.0576, 0.413], ["Si", 0.7527, 0.7629, 0.3888], ["O", 0.8821, 0.7414, 0.6559], ["O", 0.1736, 0.929, 0.8454], ["Si", 0.5584, 0.1476, 0.7389], ["O", 0.2934, 0.6783, 0.6299], ["Si", 0.8866, 0.0582, 0.7258], ["O", 0.4936, 0.3529, 0.6551], ["B", 0.1157, 0.3185, 0.32], ["O", 0.7104, 0.2884, 0.7366], ["O", 0.4367, 0.3632, 0.2662], ["O", 0.461, 0.6553, 0.894], ["B", 0.1411, 0.9527, 0.8917], ["Si", 0.8271, 0.3299, 0.3841], ["O", 0.7452, 0.3196, 0.3352], ["O", 0.1581, 0.3497, 0.366], ["Si", 0.3479, 0.2475, 0.7617], ["O", 0.1858, 0.1717, 0.5005], ["B", 0.7913, 0.6228, 0.6793], ["O", 0.984, 0.4234, 0.7166], ["O", 0.2064, 0.6193, 0.3341], ["O", 0.1712, 0.6488, 0.2224], ["O", 0.374, 0.7109, 0.7191], ["O", 0.0275, 0.3127, 0.2177], ["O", 0.5855, 0.3713, 0.4806], ["B", 0.9533, 0.5538, 0.5019], ["B", 0.4225, 0.7427, 0.4871], ["O", 0.1139, 0.7374, 0.6253], ["O", 0.4455, 0.8044, 0.3361], ["O", 0.3853, 0.6046, 0.2906], ["O", 0.9767, 0.9824, 0.715], ["O", 0.0463, 0.162, 0.5781], ["O", 0.1632, 0.8629, 0.9218], ["Si", 0.2794, 0.6104, 0.7619], ["O", 0.6634, 0.6031, 0.6933], ["O", 0.9744, 0.477, 0.3862], ["O", 0.9777, 0.0987, 0.4404], ["Si", 0.8486, 0.4384, 0.7302], ["O", 0.1468, 0.9393, 0.6826], ["B", 0.2309, 0.3886, 0.408], ["Si", 0.4769, 0.9638, 0.3407], ["O", 0.2867, 0.6627, 0.5017], ["Si", 0.6788, 0.4923, 0.5196], ["O", 0.8796, 0.7421, 0.4082], ["B", 0.4847, 0.6776, 0.2546], ["O", 0.4467, 0.7279, 0.2168], ["O", 0.332, 0.7977, 0.8671], ["O", 0.0888, 0.0337, 0.9064], ["O", 0.6291, 0.7082, 0.4284], ["O", 0.5928, 0.8832, 0.84], ["O", 0.0491, 0.6479, 0.8598], ["Si", 0.4757, 0.3138, 0.5989], ["O", 0.0209, 0.4782, 0.5039], ["Si", 0.0457, 0.8335, 0.6404], ["O", 0.7925, 0.0468, 0.6801], ["O", 0.7841, 0.9787, 0.7705], ["O", 0.5247, 0.3117, 0.3996], ["B", 0.3434, 0.6756, 0.3204], ["H", 0.3464, 0.6993, 0.2168], ["H", 0.1645, 0.7227, 0.2391], ["H", 0.1209, 0.3333, 0.2265], ["H", 0.113, 0.629, 0.1943], ["H", 0.4983, 0.6954, 0.925], ["H", 0.343, 0.4543, 0.8792], ["H", 0.0624, 0.075, 0.8805], ["H", 0.0454, 0.3265, 0.9224]]}, "structure_after_r2scan": {"lattice_angstrom": [[10.97, 0.0, 0.0], [-5.485, 9.5, 0.0], [0.0, 0.0, 27.946]], "sites_fractional": [["W", 0.1973, 0.686, 0.0682], ["S", 0.8634, 0.3527, 0.0126], ["S", 0.8635, 0.3519, 0.1249], ["W", 0.3638, 0.0194, 0.0685], ["S", 0.0292, 0.6847, 0.0127], ["S", 0.0308, 0.6862, 0.1246], ["W", 0.1973, 0.1861, 0.0687], ["S", 0.8646, 0.853, 0.0121], ["S", 0.8637, 0.8523, 0.1246], ["W", 0.364, 0.519, 0.0679], ["S", 0.0308, 0.1859, 0.0126], ["S", 0.0302, 0.1858, 0.1248], ["W", 0.5308, 0.8528, 0.0684], ["S", 0.1965, 0.5189, 0.012], ["S", 0.1983, 0.5196, 0.1242], ["W", 0.5304, 0.3525, 0.0685], ["S", 0.1976, 0.0202, 0.0127], ["S", 0.1974, 0.0193, 0.1249], ["W", 0.6979, 0.6859, 0.0682], ["S", 0.3637, 0.3518, 0.0121], ["S", 0.3639, 0.3533, 0.1246], ["W", 0.8637, 0.019, 0.0685], ["S", 0.5313, 0.6865, 0.0121], ["S", 0.531, 0.6853, 0.124], ["W", 0.6972, 0.1857, 0.0686], ["S", 0.364, 0.8528, 0.0121], ["S", 0.3641, 0.8528, 0.1244], ["W", 0.8633, 0.5184, 0.0689], ["S", 0.5307, 0.1859, 0.0124], ["S", 0.5304, 0.1859, 0.1248], ["W", 0.0308, 0.853, 0.0684], ["S", 0.6975, 0.5186, 0.0124], ["S", 0.6966, 0.5192, 0.1248], ["W", 0.0302, 0.3525, 0.0686], ["S", 0.6975, 0.0195, 0.0123], ["S", 0.697, 0.0187, 0.1248], ["O", 0.3533, 0.0327, 0.335], ["O", 0.9824, 0.6333, 0.3129], ["B", 0.418, 0.3289, 0.3859], ["O", 0.0514, 0.1915, 0.8338], ["Si", 0.6745, 0.998, 0.803], ["O", 0.5648, 0.7975, 0.6514], ["O", 0.5939, 0.4376, 0.5708], ["O", 0.2411, 0.1152, 0.2823], ["O", 0.5896, 0.0601, 0.3023], ["O", 0.9865, 0.3006, 0.3051], ["O", 0.3733, 0.6239, 0.8059], ["B", 0.6109, 0.6717, 0.4752], ["O", 0.4318, 0.3985, 0.74], ["O", 0.6889, 0.5141, 0.2623], ["O", 0.14, 0.8715, 0.297], ["Si", 0.4923, 0.4648, 0.6881], ["Si", 0.9429, 0.9759, 0.5728], ["O", 0.123, 0.7412, 0.3927], ["Si", 0.692, 0.9465, 0.6331], ["O", 0.7328, 0.327, 0.4301], ["Si", 0.9409, 0.2452, 0.85], ["O", 0.8034, 0.4968, 0.686], ["O", 0.4424, 0.8421, 0.4555], ["O", 0.9988, 0.6671, 0.4763], ["B", 0.1963, 0.2756, 0.8402], ["O", 0.3198, 0.2737, 0.579], ["O", 0.7819, 0.1354, 0.8336], ["B", 0.048, 0.3516, 0.7315], ["O", 0.8964, 0.7713, 0.2763], ["B", 0.5717, 0.3867, 0.2557], ["B", 0.6106, 0.3294, 0.4374], ["O", 0.154, 0.6378, 0.7775], ["O", 0.8449, 0.1873, 0.3886], ["O", 0.4898, 0.169, 0.5952], ["O", 0.8066, 0.2554, 0.2502], ["B", 0.2442, 0.006, 0.3046], ["Si", 0.1794, 0.7878, 0.8695], ["Si", 0.6801, 0.2239, 0.2869], ["O", 0.4009, 0.5251, 0.6626], ["Si", 0.0712, 0.61, 0.3553], ["O", 0.5025, 0.0794, 0.6851], ["O", 0.937, 0.2599, 0.9074], ["O", 0.2121, 0.1431, 0.7275], ["O", 0.3373, 0.3564, 0.4169], ["O", 0.1722, 0.4229, 0.4404], ["Si", 0.0275, 0.7678, 0.4312], ["O", 0.8267, 0.4968, 0.527], ["O", 0.7886, 0.9233, 0.5946], ["Si", 0.1858, 0.2456, 0.5478], ["B", 0.248, 0.7688, 0.6244], ["O", 0.1867, 0.4321, 0.7451], ["O", 0.4036, 0.3329, 0.3379], ["Si", 0.4077, 0.6751, 0.6639], ["Si", 0.1651, 0.48, 0.4931], ["O", 0.2339, 0.3713, 0.8761], ["O", 0.9307, 0.9341, 0.5165], ["O", 0.9933, 0.3938, 0.8226], ["Si", 0.4339, 0.7323, 0.8506], ["O", 0.6898, 0.6588, 0.3394], ["B", 0.0063, 0.7599, 0.2947], ["O", 0.5112, 0.6906, 0.4974], ["Si", 0.7266, 0.6672, 0.2829], ["Si", 0.0465, 0.0247, 0.4756], ["O", 0.0269, 0.9074, 0.5979], ["B", 0.946, 0.3103, 0.2591], ["O", 0.5763, 0.2653, 0.2593], ["O", 0.6902, 0.9845, 0.4479], ["O", 0.1929, 0.391, 0.5333], ["O", 0.688, 0.6286, 0.5012], ["O", 0.9821, 0.2107, 0.7372], ["Si", 0.4905, 0.0487, 0.628], ["O", 0.4442, 0.1739, 0.7653], ["O", 0.2898, 0.255, 0.8145], ["O", 0.8786, 0.5185, 0.7774], ["O", 0.7974, 0.9169, 0.3763], ["O", 0.6221, 0.0324, 0.6099], ["O", 0.638, 0.7264, 0.2552], ["Si", 0.0129, 0.5458, 0.8096], ["O", 0.1012, 0.9309, 0.4482], ["B", 0.1112, 0.0189, 0.7094], ["O", 0.3428, 0.9075, 0.6179], ["O", 0.5621, 0.0197, 0.772], ["O", 0.5359, 0.0151, 0.3952], ["B", 0.557, 0.9468, 0.4329], ["O", 0.2042, 0.3301, 0.2832], ["Si", 0.3237, 0.2852, 0.2877], ["Si", 0.8272, 0.0466, 0.4126], ["Si", 0.7518, 0.7526, 0.3869], ["O", 0.8803, 0.7288, 0.6615], ["O", 0.1672, 0.9176, 0.8431], ["Si", 0.5516, 0.1356, 0.7391], ["O", 0.2902, 0.671, 0.6279], ["Si", 0.8779, 0.0482, 0.7244], ["O", 0.4826, 0.3404, 0.655], ["B", 0.114, 0.3194, 0.3192], ["O", 0.7087, 0.2697, 0.7383], ["O", 0.4414, 0.3731, 0.2474], ["O", 0.4506, 0.6412, 0.8931], ["B", 0.1355, 0.943, 0.8897], ["Si", 0.8208, 0.3208, 0.3839], ["O", 0.739, 0.3149, 0.3353], ["O", 0.1428, 0.3126, 0.366], ["Si", 0.3423, 0.2406, 0.762], ["O", 0.1802, 0.1579, 0.4999], ["B", 0.7794, 0.6064, 0.6801], ["O", 0.9775, 0.4148, 0.7133], ["O", 0.1987, 0.5909, 0.3332], ["O", 0.1906, 0.6835, 0.2283], ["O", 0.366, 0.6987, 0.7177], ["O", 0.0403, 0.3767, 0.223], ["O", 0.5813, 0.3622, 0.4813], ["B", 0.9471, 0.5433, 0.5009], ["B", 0.415, 0.7279, 0.4828], ["O", 0.1079, 0.7266, 0.6273], ["O", 0.3977, 0.8161, 0.3338], ["O", 0.4076, 0.6364, 0.2914], ["O", 0.9718, 0.976, 0.7145], ["O", 0.0412, 0.1465, 0.5774], ["O", 0.1582, 0.8537, 0.92], ["Si", 0.271, 0.5979, 0.7606], ["O", 0.6529, 0.5934, 0.6921], ["O", 0.9683, 0.4677, 0.384], ["O", 0.9711, 0.0842, 0.4402], ["Si", 0.8396, 0.4233, 0.7286], ["O", 0.1436, 0.9337, 0.683], ["B", 0.2181, 0.3645, 0.4073], ["Si", 0.4669, 0.981, 0.3421], ["O", 0.2788, 0.6457, 0.4967], ["Si", 0.6748, 0.4832, 0.5202], ["O", 0.882, 0.7352, 0.4051], ["B", 0.5085, 0.717, 0.2568], ["O", 0.4784, 0.7855, 0.2229], ["O", 0.3231, 0.7843, 0.8651], ["O", 0.0835, 0.0245, 0.904], ["O", 0.6282, 0.6918, 0.4267], ["O", 0.5847, 0.8676, 0.8386], ["O", 0.0403, 0.6374, 0.8577], ["Si", 0.4701, 0.3045, 0.5987], ["O", 0.013, 0.4658, 0.502], ["Si", 0.0396, 0.8222, 0.6427], ["O", 0.7889, 0.0377, 0.6773], ["O", 0.7708, 0.9644, 0.7676], ["O", 0.5202, 0.3012, 0.4003], ["B", 0.334, 0.6817, 0.3183], ["H", 0.379, 0.7591, 0.223], ["H", 0.1606, 0.7245, 0.2037], ["H", 0.1299, 0.3843, 0.2312], ["H", 0.1324, 0.5825, 0.2232], ["H", 0.4915, 0.6819, 0.9237], ["H", 0.3318, 0.4428, 0.88], ["H", 0.0545, 0.0626, 0.8779], ["H", 0.0281, 0.3076, 0.9225]]}, "definitions": "The barrier for holes is the channel's valence edge less the insulator's, and that for electrons is the insulator's conduction edge less the channel's. By our own rule, the glass's valence edge passes over one filled level for every 20 anions, which in oxides usually puts it 0.2 to 0.7 eV under the highest, and with nitrogen can put it further. Its conduction edge passes over up to as many empty levels that are spread over fewer than ten atoms.", "run_times": ["r²SCAN and HSE06 on the channel in our DFT code, 2 runs (3 to 12 atoms): 22 to 28 s each on 16 vCPUs (AMD EPYC, Intel Xeon).", "melt, quench and vibrations of the glass with PET-MAD, 6 runs (126 atoms): 2,717 to 3,313 s each on 4 vCPUs (AMD EPYC).", "r²SCAN relaxation of the glass in our DFT code, 6 runs (126 atoms): 132 to 753 s each on 16 vCPUs (AMD EPYC, Intel Xeon).", "levels of the glass in our DFT code, once with HSE06 and twice with dielectric-dependent PBE0, 6 runs (126 atoms): 256 to 640 s each on 16 vCPUs (AMD EPYC, Intel Xeon).", "melt and quench of the film with PET-MAD, 16 runs (152 atoms): 2,325 to 2,898 s each on 4 vCPUs (AMD EPYC).", "relaxation of the sheet on the film with PET-MAD and D3, 16 runs (188 atoms): 467 to 766 s each on 4 vCPUs (AMD EPYC).", "r²SCAN+rVV10 relaxation of the stack in our DFT code, 16 runs (188 atoms): 66 to 157 s each on 16 vCPUs (AMD EPYC, Intel Xeon)."]}